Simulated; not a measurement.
{"formula": "RbGaBr3", "space_group": "P2_1/c", "property": "relaxed structure and formation energy", "method": {"name": "r²SCAN+rVV10", "program": "dft"}, "notes": ["A learned potential took the relaxation's first steps, and DFT finished it. No distortion of lower symmetry was looked for, except any that an order of spins or orbitals brings, so the crystal may be unstable against one.", "The hull is built from a list of measured and predicted phases of these elements, in the same method. Most of those were relaxed by a learned potential and then loosely by DFT, which in a few left the potential's cell as it was.", "A label such as Br1 counts that element's sites, in the structure's order.", "The formation energy is relative to bcc Rb, α-Ga and solid Br₂.", "The gap of a halide in r²SCAN+rVV10 is typically 25 to 35% too narrow, by our tests."], "caution": "Some of these results are doubtful; see the notes after them.", "values": {"formation_energy_eV_per_atom": -1.384, "energy_above_hull_meV_per_atom": 0, "cohesive_energy_eV_per_atom": 3.05, "band_gap_eV": 3.71, "gap_is_direct": false, "least_direct_gap_eV": 3.81, "density_g_per_cm3": 3.76, "volume_Å3_per_atom": 34.84, "magnetic_order": "none", "dimensions_of_bonding": 3, "is_polar": false, "nearest_neighbours_Å": {"Ga–Br": 2.38, "Ga–Ga": 2.38, "Rb–Br": 3.42}, "neighbours": {"Rb": "9 Br at 3.42 to 4.14 Å and 3 Ga (1 at 4.10, 1 at 4.21 and 1 at 4.25 Å)", "Ga": "1 Ga at 2.38 Å and 3 Br (1 at 2.38, 1 at 2.39 and 1 at 2.41 Å) [GaBr₃, with angles of 104, 108 and 110°]", "Br1": "1 Ga at 2.41 Å and 3 Rb (1 at 3.42, 1 at 3.43 and 1 at 3.59 Å)", "Br2": "1 Ga at 2.39 Å and 3 Rb (1 at 3.52, 1 at 3.63 and 1 at 3.73 Å)", "Br3": "1 Ga at 2.38 Å and 3 Rb (1 at 3.46, 1 at 3.66 and 1 at 4.14 Å)"}, "lowest_mixture_of_other_formulas": [{"formula": "RbGaBr4", "space_group": "P2_1/c", "share_of_atoms": 0.8, "formation_energy_eV_per_atom": -1.372, "structure_is_by_analogy": true}, {"formula": "RbBr", "space_group": "Pm-3m", "share_of_atoms": 0.133, "formation_energy_eV_per_atom": -1.985, "structure_is_from": "the Materials Project"}, {"formula": "Ga", "share_of_atoms": 0.067}], "energy_above_that_mixture_meV_per_atom": -21}, "structure": {"cell": {"a": 7.347, "b": 8.823, "c": 12.738, "beta": 122.46}, "sites": [["Rb", "4e", 0.1907, 0.1262, 0.246], ["Ga", "4e", 0.1258, 0.5972, 0.0603], ["Br", "4e", 0.0664, 0.184, 0.9349], ["Br", "4e", 0.3178, 0.6894, 0.9703], ["Br", "4e", 0.372, 0.5184, 0.2693]], "relaxed_in": "r²SCAN+rVV10", "before_relaxation": {"source": "a calculated one from the Alexandria database", "space_group": "P2_1/c", "cell": {"a": 8.028, "b": 9.083, "c": 13.168, "beta": 123.3}, "sites": [["Rb", "4e", 0.2197, 0.1286, 0.254], ["Ga", "4e", 0.1216, 0.5952, 0.0601], ["Br", "4e", 0.0482, 0.1903, 0.9256], ["Br", "4e", 0.2902, 0.6867, 0.9668], ["Br", "4e", 0.3724, 0.5194, 0.2641]]}}, "notes_on_the_results": {"notes": ["The RbBr in the mixture lies 3 meV per atom below its usual form, which is in space group Fm-3m (COD 9009737).", "Learned potentials relaxed some other structures of this formula and put them higher, and DFT didn't calculate them, so one may still be lower.", "No moments survive from a start with parallel spins.", "The band gap is indirect, from Γ to the zone-boundary point k = (0.5, 0, 0). The least direct gap lies at a point near k = (0.04, 0.03, −0.22). Here k is in the reciprocal axes of the conventional cell."], "on_the_method": {"known_error": "On compounds with a large volume per atom in our tests, it missed measured formation enthalpies by 0.06 eV per atom and volumes by 1.7% on average. Its competing phases and elements may have used any of our builds. Put on one zero, their energies agreed within 0.13 meV per atom in nine of ten, but about one magnetic run in fifty ended in another state."}}, "run_times": {"relaxation_and_ground_state": ["The learned potential PET-MAD, first guess at the structure, which DFT may not use (20 atoms): 17 s on 4 vCPUs (AMD EPYC).", "r²SCAN+rVV10 single point, 2 runs (20 atoms): 9 s (12 k-points, spin-polarised) and 20 s (60 k-points) on 16 vCPUs (Intel Xeon).", "r²SCAN+rVV10 relaxation (20 atoms, 12 k-points, 9 steps): 10 s on 16 vCPUs (AMD EPYC).", "r²SCAN+rVV10 single point with band energies, 3 runs (20 atoms, 12 k-points): from 5 s (bands at 15 k-points) to 29 s (bands at 47 k-points) on 16 vCPUs, summing to 44 s.", "Together these used 23 vCPU-minutes."]}}